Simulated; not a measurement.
{"formula": "Na3Ag3MgBr8", "space_group": "R-3m", "property": "spin–orbit splittings at the band edges", "method": {"name": "r²SCAN with spin–orbit coupling", "program": "dft", "known_error": "In our tests on 11 semiconductors with no atom heavier than tellurium, r²SCAN's split-off energies were typically 5% under the measured ones (in Carrier and Wei, arXiv:cond-mat/0403409), while its gaps are usually too narrow, and its spin splittings have had only one test against measurement (Sakano et al., arXiv:1205.3005)."}, "notes": ["The bands, and so the gap, were made self-consistent with spin–orbit coupling, with no atom moved.", "The crystal has an inversion, which with time reversal keeps every level twofold, so no band's spins are split.", "Coordinates of k are in the reciprocal axes of the conventional cell.", "The remaining notes are on the crystal's structure and ground state.", "r²SCAN+rVV10 puts Cu's and Ag's filled d levels too high, so such a compound's gap is typically 1 to 2 eV too narrow, and can close."], "caution": "Some of these results are doubtful; see the notes after them.", "structure": {"cell": {"a": 8.159, "c": 20.167}, "sites": [["Na", "9d", 0.5, 0, 0.5], ["Ag", "9e", 0.5, 0, 0], ["Mg", "3a", 0, 0, 0], ["Br", "6c", 0, 0, 0.2523], ["Br", "18h", 0.157, 0.843, 0.0768]], "relaxed_in": "r²SCAN+rVV10", "starting_structure": "a calculated one from the Alexandria database"}, "values": {"r²SCAN_gap_without_the_coupling_eV": 3.09, "r²SCAN_gap_with_the_coupling_eV": 3.01, "valence_top_at": "zone-boundary point k = (0, 0, 1.5)", "conduction_bottom_at": "Γ", "valence_spin_splitting_meV": 0, "valence_spin_splitting_coefficient_α_eV_Å": 0, "conduction_spin_splitting_meV": 0, "conduction_spin_splitting_coefficient_α_eV_Å": 0}, "ground_state": {"method": "r²SCAN+rVV10", "program": "dft", "energy_above_hull_meV_per_atom": 20, "magnetic_order": "none"}, "notes_on_the_results": {"notes": ["Without the coupling, the valence edge at Γ has three levels within 27 meV. With it, the second pair of levels there lies 24 meV lower than the first, and the third 95 meV lower. The closest fit to one threefold level has a split-off energy of 80 meV. That doesn't count as a value, since without the coupling another level lies only 29 meV beyond them, and may be among those pairs.", "Without the coupling, the conduction edge isn't a threefold level that lies clear of the other bands, so it gets no split-off energy.", "The remaining notes are on the crystal's structure and ground state.", "The crystal's relaxation began in space group C2/m with 15 atoms in the primitive cell, and ended within 0.03 Å of the higher symmetry of space group R-3m."]}, "run_times": {"this_property": ["r²SCAN single point, 2 runs (15 atoms): 10 s (3×3×3 k-mesh) and 24 s (5×5×5 k-mesh) on 4 vCPUs (Intel Xeon).", "r²SCAN single point with band energies, 2 runs (15 atoms, 3×3×3 k-mesh): 17 s (bands at 35 k-points) and 19 s (bands at 13 k-points) on 4 vCPUs (Intel Xeon).", "r²SCAN+SOC single point with band energies (15 atoms, 3×3×3 k-mesh, with a search for the band edges over many further k-points): 10 s on 16 vCPUs (Intel Xeon).", "Together these used 7.3 vCPU-minutes."]}}